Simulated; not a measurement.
{"material": "amorphous SiO₂/largely crystalline HfO₂ with an oxide layer of 75% Tc and 25% Ge", "family": "dipole layers between amorphous silica and largely crystalline hafnia", "design": {"dopant": "Ge", "codopant": "Tc", "share": 75}, "added_cations_1e14_per_cm2": {"Ge": 1.81, "Tc": 5.44}, "method": "Learned potentials made this structure. NEP89 quenched the two films, and PET-MAD relaxed them, and then, with every mass set to 25 u, melted the middle of the stack at 5000 K, held it at 3200 K for 4.5 ps, cooled it to 1400 K in 9 ps and then to 100 K, and relaxed it. r²SCAN at 500 eV (PAW, Γ point, dipole correction) then relaxed it for up to 12 steps, towards 0.12 eV/Å. Atoms tagged 0 stayed where the potentials put them, and those tagged 2 moved as one body. The undoped stacks' and crystalline oxides' values were calculated beforehand in the DFT code, with the same PAW files. A threshold shift is the vacuum step of a blank, which is the same stack with a layer of HfO₂, less this stack's. In trials with Tc alone, no chain of bonds joined the silica to the hafnia in 8 of 11 cells. The shift of such a cell is that of two separate faces with the oxide between them, and not of a bonded gate stack.", "check_against_measurements": "This method missed its check: for six elements, differences between mean shifts were 0.32 V off, where 0.25 was allowed and predicting no change gives 0.44. That supports a large change's direction, and not its size. The other quantities are unchecked. No measured shift was compared for Ge. No measured shift was compared for Tc.", "limits": "There is no silicon channel, gate metal or fixed charge, and the layer was put at the interface by hand. The potentials have no explicit long-range electrostatics. PET-MAD's energies favour large dipoles more than r²SCAN's do, so it probably exaggerates differences between layers. The slab's free faces can set its gap. The melt's height is fixed by an assumed volume for each oxide, which the added thickness mostly repeats.", "note": "This is one small glass. Its step scatters from glass to glass by 0.6 to 1.2 V, depending on the layer, so only the mean of many is a prediction. A state's shares are as the DFT code divides it among the atoms, and another division would give other shares.", "zero_of_the_shifts": "The blank only adds HfO₂ to HfO₂, which should shift nothing, yet its vacuum step lies 0.26 ± 0.05 V from that of the stack with no layer, for an unknown cause. So the zero of these shifts is unsure by about that much, and those from the blank were mostly more negative than the measured ones.", "r2SCAN": {"vacuum_step_hafnia_less_silica_eV": -1.43, "slab_gap_eV": 1.298, "highest_filled_state_shares": {"O": 0.95, "Si": 0.0, "Hf": 0.05, "Ge": 0.0, "Tc": 0.0}, "lowest_empty_state_shares": {"O": 0.49, "Si": 0.0, "Hf": 0.04, "Ge": 0.0, "Tc": 0.47}, "threshold_shift_V": 0.696, "largest_force_left_eV_per_angstrom": 0.305, "dopants": {"Ge": {"effective_coordination_number": 3.97, "oxygen_bond_angstrom": 1.745, "share_of_its_oxygens_on_Si": 0.25, "share_of_its_oxygens_on_Hf": 0.75}, "Tc": {"effective_coordination_number": 4.09, "oxygen_bond_angstrom": 1.726, "share_of_its_oxygens_on_Si": 0.0, "share_of_its_oxygens_on_Hf": 0.64}}, "Si_O_Si_bridges": 47, "oxygens_on_one_Si": 2, "O_O_bonds": 0}, "structure_from_the_learned_potentials": {"cell_angstrom": [10.5, 10.5, 32.0], "elements": "O O Si O O O O O O O Si O O O Si Si O O Si Si O O Si Si O O Si O Si Si O Si Si Si Si Si O Si Si O Si O Si O O O O O Si O O O O O O Si O O O O O O O Si O O Si O O O O O O Hf Hf Hf O O O Hf O O O O O Hf O O O Hf Hf Hf O O O Hf O O O O O Hf O O O O O O O Hf O O O O Hf O Hf O O Hf Hf O O O Hf O O O O O Hf O Hf Hf Hf Hf O Hf O O O Hf O Hf O O O Ge O Tc O O O O Tc O O Tc O O O O O O O O O Tc Ge O O O O O Tc Tc O", "tags": "101000101101001011110110100000111000111111111010111100001000001000010111221122212111221111121222212112122121221211111212211122222221111211122221111111111111111111111111111111111", "positions_angstrom": [[8.437, 8.77, 10.255], [10.096, 2.97, 6.325], [1.068, 9.736, 11.477], [10.276, 7.886, 8.449], [8.275, 9.634, 7.805], [0.673, 5.413, 7.567], [8.31, 4.646, 10.69], [6.567, 9.819, 5.66], [1.123, 6.286, 10.03], [0.802, 0.692, 12.103], [7.968, 6.648, 6.674], [5.741, 6.671, 13.722], [10.433, 0.871, 7.87], [6.603, 4.826, 8.666], [6.288, 7.334, 12.356], [10.237, 1.318, 6.315], [6.596, 4.154, 13.822], [7.202, 5.613, 16.068], [8.073, 1.498, 12.156], [2.396, 5.554, 10.732], [8.426, 7.992, 5.818], [3.112, 2.396, 11.302], [5.786, 3.329, 12.702], [3.906, 7.888, 8.224], [3.482, 6.684, 11.08], [9.047, 0.356, 5.691], [1.273, 0.52, 8.701], [5.052, 3.951, 6.845], [8.095, 9.594, 6.192], [8.754, 8.41, 8.757], [5.8, 3.952, 11.184], [3.788, 8.268, 11.165], [3.035, 2.815, 9.75], [2.573, 0.771, 6.161], [4.541, 2.48, 7.296], [5.128, 10.182, 6.326], [2.523, 9.089, 11.801], [0.29, 2.176, 12.479], [8.725, 8.956, 11.827], [7.79, 7.917, 12.632], [6.756, 4.985, 10.325], [5.162, 8.472, 11.997], [2.801, 3.333, 12.594], [2.858, 4.424, 9.653], [2.259, 4.798, 12.156], [2.347, 10.496, 7.597], [6.579, 1.91, 12.612], [4.578, 6.407, 8.076], [9.251, 3.388, 10.278], [0.1, 3.194, 11.191], [6.42, 6.423, 10.995], [8.38, 2.039, 10.632], [7.896, 7.128, 8.243], [5.435, 1.147, 7.007], [3.135, 2.264, 6.5], [9.962, 4.317, 7.288], [8.205, 10.413, 12.239], [4.354, 2.448, 8.902], [2.32, 7.533, 7.986], [6.473, 6.124, 6.317], [8.878, 5.3, 6.564], [1.109, 0.936, 5.48], [4.042, 8.688, 9.624], [0.96, 6.769, 8.461], [9.624, 3.639, 8.734], [4.681, 8.892, 7.211], [5.628, 5.337, 7.468], [1.782, 1.967, 9.203], [3.78, 10.468, 5.402], [10.341, 8.796, 12.005], [1.512, 2.739, 13.41], [1.006, 9.956, 9.864], [5.802, 5.68, 24.588], [7.057, 2.178, 26.169], [0.582, 6.471, 18.968], [5.718, 2.117, 22.498], [8.525, 5.682, 24.774], [5.803, 2.178, 24.587], [5.765, 0.429, 26.544], [3.042, 4.256, 16.904], [5.763, 7.434, 26.544], [4.184, 3.424, 18.39], [9.841, 3.827, 22.765], [6.87, 6.688, 18.431], [0.51, 3.93, 26.536], [9.641, 7.43, 25.062], [2.178, 10.391, 19.198], [10.196, 0.666, 18.0], [5.431, 6.317, 20.744], [6.17, 2.175, 18.81], [7.876, 4.451, 17.541], [7.059, 9.176, 26.169], [4.98, 0.664, 17.965], [3.277, 2.181, 24.784], [5.805, 9.175, 24.586], [9.639, 3.93, 25.061], [0.511, 0.429, 26.536], [6.186, 8.89, 20.188], [8.527, 9.179, 24.776], [7.568, 1.077, 19.543], [4.691, 7.495, 22.99], [4.389, 7.433, 25.074], [6.87, 0.263, 22.342], [8.206, 7.428, 26.592], [2.951, 3.93, 26.596], [7.281, 8.012, 22.317], [5.763, 3.932, 26.544], [9.116, 9.29, 21.093], [8.204, 3.93, 26.588], [1.802, 9.179, 26.169], [2.352, 6.589, 22.34], [0.509, 7.43, 26.536], [4.726, 3.859, 22.934], [9.956, 7.225, 22.708], [4.082, 5.677, 22.278], [5.065, 10.284, 15.29], [0.673, 2.219, 22.442], [0.553, 5.674, 24.58], [2.078, 5.628, 18.059], [1.803, 5.678, 26.168], [7.058, 5.68, 26.169], [7.106, 4.028, 19.407], [4.487, 0.473, 22.953], [9.947, 9.697, 15.556], [9.64, 0.431, 25.063], [3.275, 9.182, 24.783], [2.95, 0.431, 26.598], [3.275, 5.682, 24.782], [0.55, 2.178, 24.582], [8.206, 0.429, 26.591], [4.391, 0.431, 25.075], [9.738, 0.801, 22.932], [8.713, 3.984, 20.762], [5.489, 9.26, 22.452], [8.488, 0.715, 21.316], [4.391, 3.932, 25.072], [9.883, 6.03, 17.187], [0.454, 2.38, 18.758], [9.544, 3.807, 18.691], [0.552, 9.175, 24.581], [8.523, 2.179, 24.775], [1.804, 2.18, 26.168], [2.949, 7.43, 26.597], [0.861, 5.394, 22.484], [0.205, 5.247, 20.544], [6.96, 2.826, 17.113], [1.3, 8.019, 20.268], [3.494, 3.273, 20.024], [2.653, 10.258, 16.563], [4.11, 0.596, 16.405], [4.269, 7.663, 18.531], [1.45, 5.007, 15.457], [9.962, 2.169, 20.713], [1.937, 3.762, 22.702], [10.25, 5.256, 15.615], [0.366, 8.349, 17.838], [9.14, 7.214, 19.77], [8.72, 7.532, 21.47], [3.789, 9.162, 21.067], [7.517, 2.688, 21.782], [1.94, 2.462, 20.194], [3.796, 2.224, 15.9], [9.29, 2.093, 13.108], [1.568, 2.953, 17.33], [1.514, 0.088, 21.804], [9.724, 6.137, 14.303], [4.855, 2.256, 20.595], [5.677, 7.407, 19.418], [5.943, 5.384, 14.9], [9.366, 3.79, 15.784], [8.227, 9.214, 17.582], [4.254, 3.314, 13.301], [8.142, 5.761, 21.511], [4.452, 5.076, 15.758], [2.162, 9.515, 20.627], [9.812, 9.602, 17.222], [3.372, 4.867, 20.594]]}, "structure_after_r2SCAN": {"cell_angstrom": [10.5, 10.5, 32.0], "elements": "O O Si O O O O O O O Si O O O Si Si O O Si Si O O Si Si O O Si O Si Si O Si Si Si Si Si O Si Si O Si O Si O O O O O Si O O O O O O Si O O O O O O O Si O O Si O O O O O O Hf Hf Hf O O O Hf O O O O O Hf O O O Hf Hf Hf O O O Hf O O O O O Hf O O O O O O O Hf O O O O Hf O Hf O O Hf Hf O O O Hf O O O O O Hf O Hf Hf Hf Hf O Hf O O O Hf O Hf O O O Ge O Tc O O O O Tc O O Tc O O O O O O O O O Tc Ge O O O O O Tc Tc O", "tags": "101000101101001011110110100000111000111111111010111100001000001000010111221122212111221111121222212112122121221211111212211122222221111211122221111111111111111111111111111111111", "positions_angstrom": [[8.472, 8.833, 10.244], [10.096, 2.97, 6.325], [1.112, 9.774, 11.477], [10.276, 7.886, 8.449], [8.275, 9.634, 7.805], [0.673, 5.413, 7.567], [8.337, 4.675, 10.686], [6.567, 9.819, 5.66], [1.131, 6.295, 10.034], [0.864, 0.74, 12.088], [7.968, 6.648, 6.674], [5.896, 6.699, 13.668], [10.433, 0.871, 7.87], [6.603, 4.826, 8.666], [6.361, 7.381, 12.286], [10.237, 1.318, 6.315], [6.763, 4.17, 13.756], [7.846, 5.719, 15.771], [8.112, 1.535, 12.164], [2.414, 5.573, 10.721], [8.426, 7.992, 5.818], [3.168, 2.429, 11.314], [5.85, 3.386, 12.689], [3.906, 7.888, 8.224], [3.501, 6.706, 11.064], [9.047, 0.356, 5.691], [1.273, 0.52, 8.701], [5.052, 3.951, 6.845], [8.095, 9.594, 6.192], [8.754, 8.41, 8.757], [5.824, 4.015, 11.181], [3.817, 8.288, 11.157], [3.042, 2.818, 9.755], [2.573, 0.771, 6.161], [4.541, 2.48, 7.296], [5.128, 10.182, 6.326], [2.564, 9.121, 11.804], [0.337, 2.216, 12.476], [8.778, 9.011, 11.809], [7.857, 7.949, 12.586], [6.787, 5.014, 10.305], [5.197, 8.491, 11.98], [2.86, 3.375, 12.594], [2.86, 4.429, 9.652], [2.296, 4.828, 12.152], [2.347, 10.496, 7.597], [6.61, 1.951, 12.587], [4.578, 6.407, 8.076], [9.278, 3.413, 10.282], [0.132, 3.241, 11.195], [6.47, 6.478, 10.928], [8.424, 2.062, 10.64], [7.896, 7.128, 8.243], [5.435, 1.147, 7.007], [3.135, 2.264, 6.5], [9.962, 4.317, 7.288], [8.242, 10.45, 12.254], [4.354, 2.448, 8.902], [2.32, 7.533, 7.986], [6.473, 6.124, 6.317], [8.878, 5.3, 6.564], [1.109, 0.936, 5.48], [4.054, 8.702, 9.616], [0.96, 6.769, 8.461], [9.624, 3.639, 8.734], [4.681, 8.892, 7.211], [5.628, 5.337, 7.468], [1.787, 1.957, 9.236], [3.78, 10.468, 5.402], [10.385, 8.847, 12.018], [1.563, 2.785, 13.408], [1.021, 9.954, 9.865], [6.449, 6.006, 24.577], [7.704, 2.504, 26.158], [1.157, 6.666, 18.871], [6.342, 2.439, 22.481], [9.172, 6.008, 24.764], [6.449, 2.504, 24.576], [6.412, 0.755, 26.533], [3.614, 4.396, 16.865], [6.41, 7.76, 26.533], [4.763, 3.598, 18.36], [10.467, 4.169, 22.771], [7.459, 6.539, 18.208], [1.157, 4.256, 26.525], [10.288, 7.756, 25.052], [3.065, 10.602, 18.986], [10.88, 0.842, 18.224], [6.059, 6.77, 20.656], [6.807, 2.446, 18.778], [8.431, 4.783, 17.449], [7.706, 9.502, 26.158], [5.696, 0.93, 17.784], [3.924, 2.507, 24.773], [6.452, 9.501, 24.575], [10.286, 4.256, 25.05], [1.158, 0.755, 26.526], [7.1, 9.018, 19.421], [9.174, 9.505, 24.765], [8.239, 1.372, 19.488], [5.317, 7.804, 22.984], [5.036, 7.759, 25.063], [7.464, 0.556, 22.203], [8.853, 7.754, 26.582], [3.598, 4.256, 26.585], [7.815, 8.406, 22.022], [6.41, 4.258, 26.534], [9.814, 9.623, 21.042], [8.851, 4.256, 26.577], [2.448, 9.505, 26.158], [3.008, 6.898, 22.253], [1.156, 7.756, 26.526], [5.374, 4.183, 22.905], [10.523, 7.57, 22.662], [4.748, 6.0, 22.195], [5.896, 10.84, 15.019], [1.27, 2.612, 22.431], [1.2, 6.0, 24.569], [2.6, 5.706, 18.054], [2.45, 6.004, 26.157], [7.705, 6.006, 26.158], [7.731, 4.238, 19.402], [5.105, 0.796, 22.953], [11.012, 10.291, 15.577], [10.287, 0.757, 25.052], [3.921, 9.508, 24.773], [3.597, 0.757, 26.588], [3.922, 6.008, 24.771], [1.196, 2.504, 24.571], [8.853, 0.755, 26.58], [5.038, 0.757, 25.064], [10.418, 1.109, 22.877], [9.304, 4.316, 20.718], [6.107, 9.577, 22.516], [9.128, 1.045, 21.275], [5.038, 4.258, 25.061], [10.499, 6.314, 16.987], [1.036, 2.705, 18.74], [10.171, 4.218, 18.628], [1.198, 9.501, 24.571], [9.17, 2.505, 24.764], [2.45, 2.506, 26.157], [3.596, 7.756, 26.586], [1.485, 5.765, 22.474], [0.814, 5.571, 20.54], [7.505, 3.151, 17.076], [2.159, 8.209, 20.032], [4.117, 3.513, 20.001], [3.516, 10.421, 16.276], [4.869, 0.913, 16.211], [4.92, 7.787, 18.276], [2.09, 5.138, 15.355], [10.558, 2.55, 20.699], [2.56, 4.124, 22.655], [10.894, 5.421, 15.489], [1.111, 8.572, 17.695], [9.796, 7.575, 19.656], [9.343, 7.887, 21.358], [4.666, 9.43, 20.898], [8.148, 3.002, 21.792], [2.54, 2.743, 20.161], [4.397, 2.545, 15.864], [9.337, 2.122, 13.11], [2.124, 3.064, 17.25], [2.218, 0.172, 21.532], [10.393, 6.2, 14.104], [5.479, 2.501, 20.582], [6.354, 7.531, 19.115], [6.409, 5.5, 14.828], [10.021, 3.972, 15.736], [9.029, 9.478, 17.219], [4.319, 3.399, 13.3], [8.764, 6.127, 21.4], [5.058, 5.293, 15.896], [3.017, 9.699, 20.389], [10.639, 9.918, 17.16], [4.109, 5.125, 20.531]]}, "run_times": ["melt and quench of 2 cells with the learned potential PET-MAD, 64 runs (177 atoms): 2,318 to 9,558 s each on 4 vCPUs (AMD EPYC, Intel Xeon).", "r²SCAN relaxation, 124 runs (177 atoms): 171 to 2,116 s each on 16 vCPUs (AMD EPYC, Intel Xeon).", "HSE06 single point, 3 runs (177 atoms): 938 to 993 s each on 16 vCPUs (AMD EPYC)."]}